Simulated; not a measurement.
{"formula": "RbAuTe", "space_group": "Pmma", "property": "infrared spectrum", "method": {"name": "r²SCAN+rVV10, from the harmonic vibrations at Γ and the Born charges, with the response to a field in r²SCAN", "program": "dft", "known_error": "In our tests of r²SCAN on 200 measured infrared and Raman lines of 41 crystals, half of the frequencies were within 1.6% and nine in ten within 7%, soft ones worst, but no intensity was compared with a measurement."}, "notes": ["By symmetry, the optical modes are 2Ag + 2B2g + 2B3g, seen in Raman spectra alone; 3B1u + 2B2u + 3B3u, seen in infrared spectra alone; and Au, seen in neither.", "Only a few kinds of bond are examined in naming a mode's motion, so it may also stretch others.", "The lines are at their harmonic, transverse frequencies. Stability away from Γ wasn't calculated. Intensities are areas, averaged over directions and for a mole of the formula as it's written. A relative one has the largest as 100, and is null where symmetry forbids the line. Brackets give the direction of the field that is absorbed. Only the main shares of the kinetic energy are given.", "The values leave out spin–orbit coupling.", "The remaining notes are on the crystal's structure and ground state.", "Without spin–orbit coupling, a narrow gap in r²SCAN+rVV10 of a compound of Sb, Te, Hg or Tl can be too wide as well as too narrow.", "With spin–orbit coupling a gap in r²SCAN+rVV10 is usually too narrow, so it needn't be nearer the real one than the gap without."], "values": {"infrared_active_lines": 8, "strongest_line_cm-1": 161, "its_intensity_km_per_mol": 38.4, "total_intensity_km_per_mol": 136, "highest_polar_longitudinal_frequency_cm-1": 207, "lines": [{"frequency_cm-1": 40, "symmetry": "B3g", "relative_intensity": null, "raman_active": true, "kinetic_energy": "Te 91%"}, {"frequency_cm-1": 54, "symmetry": "Au", "relative_intensity": null, "raman_active": false, "kinetic_energy": "Au 100%"}, {"frequency_cm-1": 56, "symmetry": "B3u (∥ a)", "relative_intensity": 0, "raman_active": false, "kinetic_energy": "Au 79%, Te 19%"}, {"frequency_cm-1": 57, "symmetry": "B1u (∥ c)", "relative_intensity": 68, "raman_active": false, "kinetic_energy": "Rb 74%"}, {"frequency_cm-1": 65, "symmetry": "B3u (∥ a)", "relative_intensity": 35, "raman_active": false, "kinetic_energy": "Rb 76%"}, {"frequency_cm-1": 66, "symmetry": "B2g", "relative_intensity": null, "raman_active": true, "kinetic_energy": "Rb 93%"}, {"frequency_cm-1": 68, "symmetry": "Ag", "relative_intensity": null, "raman_active": true, "kinetic_energy": "Rb 100%"}, {"frequency_cm-1": 69, "symmetry": "B2u (∥ b)", "relative_intensity": 4, "raman_active": false, "kinetic_energy": "Au 52%, Te 32%, Rb 16%"}, {"frequency_cm-1": 75, "symmetry": "B3g", "relative_intensity": null, "raman_active": true, "kinetic_energy": "Rb 91%"}, {"frequency_cm-1": 83, "symmetry": "B1u (∥ c)", "relative_intensity": 4, "raman_active": false, "kinetic_energy": "Au 84%"}, {"frequency_cm-1": 88, "symmetry": "B2u (∥ b)", "relative_intensity": 67, "raman_active": false, "kinetic_energy": "Rb 63%, Te 37%"}, {"frequency_cm-1": 116, "symmetry": "B2g", "relative_intensity": null, "raman_active": true, "kinetic_energy": "Te 93%"}, {"frequency_cm-1": 161, "symmetry": "Ag", "relative_intensity": null, "raman_active": true, "kinetic_energy": "Te 100%", "motion": "stretches Au–Te"}, {"frequency_cm-1": 161, "symmetry": "B3u (∥ a)", "relative_intensity": 100, "raman_active": false, "kinetic_energy": "Au 58%, Te 41%", "motion": "stretches Au–Te"}, {"frequency_cm-1": 202, "symmetry": "B1u (∥ c)", "relative_intensity": 75, "raman_active": false, "kinetic_energy": "Au 57%, Te 43%", "motion": "stretches Au–Te"}]}, "structure": {"cell": {"a": 5.821, "b": 5.03, "c": 7.258}, "sites": [["Rb", "2e", 0.25, 0, 0.2913], ["Au", "2b", 0, 0.5, 0], ["Te", "2f", 0.25, 0.5, 0.6991]], "relaxed_in": "r²SCAN+rVV10", "starting_structure": "a measured one from the Crystallography Open Database"}, "ground_state": {"method": "r²SCAN+rVV10", "program": "dft", "energy_above_hull_meV_per_atom": 0, "magnetic_order": "none"}, "notes_on_the_results": {"notes": ["The Born charges, as means over directions and each element's atoms, are 1.23 for Rb, 0.37 for Au and −1.60 for Te. A line's dipole needn't follow from the mean Born charges, since their principal values run from −0.48 to 1.70 for Au and from −2.13 to −0.86 for Te."]}, "run_times": {"this_property": ["r²SCAN+rVV10 finite-difference Γ-point phonons with their ground state (6 atoms, 120 k-points): 33 s on 16 vCPUs (AMD EPYC).", "r²SCAN DFPT permittivity and Born charges with their ground state (6 atoms, 120 k-points, 336-point k-mesh for the density and further k-points of its own for the field's response): 59 s on 16 vCPUs (AMD EPYC).", "Together these used 25 vCPU-minutes."]}}